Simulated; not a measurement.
{"formula": "CsLiFeS2", "space_group": "Cmme", "property": "effective masses", "method": {"name": "r²SCAN without spin–orbit coupling or phonons, as the bare bands' conductivity masses, averaged over each edge's carriers at 300 K", "program": "The DFT code and BoltzTraP2 26.3.1"}, "notes": ["A carrier's mass is the harmonic mean over directions.", "The distance to the next band is the least at one k-point, among the states within 0.1 eV of the edge.", "The moments are held in their order, which a real crystal may have lost at 300 K. Another order, even of nearly the same energy, can halve or double a heavy mass.", "Values are capped at 50 mₑ. A heavier mass is only rough, and the interpolation's noise can make it far too light.", "The remaining notes are on the crystal's structure and ground state.", "r²SCAN can choose the wrong magnetic order, or give one to a crystal that really has none."], "caution": "Some of these results are doubtful; see the notes after them.", "structure": {"cell": {"a": 5.654, "b": 14.117, "c": 5.853}, "sites": [["Cs", "4g", 0, 0.25, 0.2461], ["Li", "4a", 0.25, 0, 0], ["Fe", "4b", 0.25, 0, 0.5], ["S", "8m", 0, 0.0907, 0.7343]], "relaxed_in": "r²SCAN", "starting_structure": "a calculated one from the Open Quantum Materials Database"}, "values": {"electron_mass_mₑ": 4.7, "electron_masses_by_direction_mₑ": {"along a": 1.6, "along b": "over 50", "along c": "over 50"}, "electron_density_of_states_mass_mₑ": 7.0, "effective_density_of_conduction_states_at_300_K_per_cm3": 4.7e+20, "distance_to_the_next_conduction_band_of_its_spin_eV": 0.2, "hole_mass_mₑ": 9.4, "hole_masses_by_direction_mₑ": {"along a": 3.5, "along b": "over 50", "along c": "over 50"}, "hole_density_of_states_mass_mₑ": 13, "effective_density_of_valence_states_at_300_K_per_cm3": 1.1e+21, "distance_to_the_next_valence_band_of_its_spin_eV": 0.01}, "ground_state": {"method": "r²SCAN", "program": "dft", "energy_above_hull_meV_per_atom": 0, "magnetic_order": "antiferromagnetic"}, "notes_on_the_results": {"notes": ["Electrons: 1.58 mₑ along a, 170 along b and 230 along c, with a harmonic mean of 4.67. Their density-of-states mass, with all bands and valleys, is 7.04 mₑ. At the edge's own wavevector, the next band of its spin lies 0.49 eV higher. Among the states within 0.1 eV of the edge, that vertical distance falls to about 0.20 eV.", "Holes: 3.45 mₑ along a, 61 along b and 86 along c, with a harmonic mean of 9.43. Their density-of-states mass, with all bands and valleys, is 12.7 mₑ. At the edge's own wavevector, the next band of its spin lies 0.30 eV lower. Among the states within 0.1 eV of the edge, that vertical distance falls to about 0.01 eV.", "HSE06 puts a band edge in another valley, so the masses may differ from these.", "The gap of these bands, 1.15 eV, is well under HSE06's, 2.14, but HSE06 can overstate the gaps of such compounds, so either may be the nearer.", "The magnetic cell is twice as large as the crystal's primitive cell. That folds the bands, so the next band can be the same one, brought from another wavevector.", "The remaining notes are on the crystal's structure and ground state.", "Without a U, the gap in r²SCAN of a compound with moments on an open d shell can be several times too narrow."], "on_the_method": {"known_error": "We have no test on magnets or on bands as narrow as its electrons' and holes', whose masses depend strongly on the functional, and whose real carriers often hop as small polarons."}}, "run_times": {"this_property": ["r²SCAN single point with band energies, 6 runs (20 atoms, 80 k-points, spin-polarised): from 11 s (bands at 2 k-points) to 96 s (bands at 320 k-points) on 16 vCPUs (AMD EPYC), summing to 4.1 min.", "BoltzTraP2, band interpolation and Boltzmann transport (20 atoms, 14 bands, 377 irreducible k-points): 5 s on 4 vCPUs (AMD EPYC).", "Together these used 66 vCPU-minutes."]}}